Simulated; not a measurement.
{"formula": "PrBi", "space_group": "Fm-3m", "property": "Seebeck coefficient against doping and temperature", "of": {"carriers": "electrons"}, "method": {"name": "Boltzmann equation at a constant relaxation time, on r²SCAN's bands with spin–orbit coupling and without rVV10", "program": "VASP 6.6.1 and BoltzTraP2 26.3.1", "known_error": "In our tests on six undoped semimetals at 300 K, it had the wrong sign in four, and missed the measured coefficients by 9 to 177 μV/K. In later tests with our DFT code on ScAs and WSi₂, whose bands overlap by over 1 eV, it had the right signs, and missed their small coefficients by up to 7 μV/K. Our only test on a doped crystal whose bands overlap by over 0.1 eV in r²SCAN was Cu₃SbSe₄, which is really a semiconductor, and there it missed measured coefficients by up to 340 μV/K."}, "notes": ["The bands are VASP's, with its own PAW files, since our DFT code can't give spin–orbit coupling with the PAW files that we made to hold 4f in the core. So their gap without the coupling can differ from the ground state's.", "Each mass is that of one parabolic band with as many electrons and the same conductivity or Seebeck coefficient. Those are of the electrons alone, and count the undoped crystal's own among them.", "While one sign of carrier conducts, the coefficient depends on how the relaxation time changes with energy, and not on its length. The second set of values has scattering in proportion to the density of states, which in doped crystals missed measurements by more, nearly always falling short, and sometimes had the wrong sign. Among undoped semimetals it had the measured sign in CoSi, NbP, NbAs, TaAs and ScAs, but on r²SCAN's bands not in Fe₂VAl.", "Doping only moves the Fermi level in the static crystal's bands, which is crude at 10²¹ per cm³. Phonon drag and polarons are left out, and whether the crystal can be so doped or so heated isn't calculated.", "The remaining notes are on the crystal's structure and ground state.", "Pr is calculated as trivalent, with its 4f electrons held in the core, so their moment and levels are left out. Its PAW file is pslibrary's, regenerated with an added f projector that was set by agreement with VASP.", "The ground state's values with spin–orbit coupling are our DFT code's without it, plus the changes that VASP finds in r²SCAN, since our DFT code can't add it with our PAW files that hold 4f electrons in the core."], "caution": "Some of these results are doubtful; see the notes after them.", "structure": {"cell": {"a": 6.521}, "sites": [["Pr", "4a", 0, 0, 0], ["Bi", "4b", 0.5, 0.5, 0.5]], "relaxed_in": "r²SCAN+rVV10", "starting_structure": "a measured one from the Crystallography Open Database"}, "values": {"net_doping_per_cm3": [1e+18, 1e+19, 1e+20, 1e+21], "seebeck_coefficient_microvolt_per_K": {"300 K": [-13, -13, -13, -13], "600 K": [-23, -23, -24, -25], "900 K": [-27, -27, -29, -36]}, "seebeck_coefficient_with_scattering_by_density_of_states_microvolt_per_K": {"300 K": [-7, -7, -7, -5], "600 K": [-3, -3, -5, -9], "900 K": [3, 3, 0, -10]}, "conductivity_over_relaxation_time_1e18_per_ohm_m_s": {"300 K": [100, 100, 100, 140], "600 K": [100, 100, 100, 140], "900 K": [100, 100, 110, 140]}, "undoped_seebeck_coefficient_microvolt_per_K": {"300 K": -13, "600 K": -23, "900 K": -27}, "undoped_seebeck_coefficient_with_scattering_by_density_of_states_microvolt_per_K": {"300 K": -7, "600 K": -3, "900 K": 3}, "undoped_conductivity_over_relaxation_time_1e18_per_ohm_m_s": {"300 K": 100, "600 K": 100, "900 K": 100}, "undoped_carriers_of_each_sign_per_cm3": {"300 K": 4.7e+20, "600 K": 4.9e+20, "900 K": 5.2e+20}, "fermi_level_above_the_conduction_band_bottom_eV": {"300 K": [0.23, 0.23, 0.25, 0.41], "600 K": [0.23, 0.23, 0.25, 0.41], "900 K": [0.22, 0.22, 0.24, 0.4]}, "conductivity_mass_in_electron_masses": {"300 K": [0.28, 0.28, 0.29, 0.34], "600 K": [0.29, 0.29, 0.3, 0.35], "900 K": [0.31, 0.31, 0.31, 0.36]}, "seebeck_mass_in_electron_masses": {"300 K": [0.92, 0.92, 0.91, 0.88], "600 K": [0.92, 0.92, 0.92, 0.9], "900 K": [0.92, 0.92, 0.92, 0.92]}, "highest_power_factor_over_relaxation_time_1e10_W_per_m_K2_s": {"300 K": 2.2, "600 K": 8.5, "900 K": 18}, "doping_at_that_power_factor_per_cm3": {"300 K": 1e+21, "600 K": 1e+21, "900 K": 1e+21}, "seebeck_coefficient_at_that_power_factor_microvolt_per_K": {"300 K": -13, "600 K": -25, "900 K": -36}, "overlap_of_these_bands_eV": 1.06}, "ground_state": {"method": "r²SCAN+rVV10", "program": "our DFT code", "energy_above_hull_meV_per_atom": 0, "magnetic_order_without_4f_moments": "none"}, "notes_on_the_results": {"notes": ["The undoped crystal's own electrons and holes change the coefficient by 10 μV/K or more up to 10²¹ per cm³ at 300 K, up to 10²¹ at 600 K and up to 10²¹ at 900 K, and the second set's often at heavier doping and lower temperature too. Those values hang on the overlap, and on giving electrons and holes the same relaxation time. r²SCAN can close a real gap. In our DFT code and without spin–orbit coupling, HSE06 gives these bands no gap.", "The bands have an overlap of 1.06 eV, against an overlap of 0.94 eV without spin–orbit coupling. A narrow gap or an overlap can change much with the method, and these results with it. The 4f electrons of Pr are held in the core. That leaves out their moments, which would scatter the carriers, and their levels, which may lie in the gap and trap them.", "Within 0.3 eV of their bottom, the conduction bands have minima at a point near k = (0.67, 0, 0) (6 valleys). Here k is in the reciprocal axes of the conventional cell. Valleys with a barrier of under 15 meV between them count as one.", "BoltzTraP2 interpolated the bands from 598 k-points that symmetry leaves distinct, and misses further points in and around the overlap by about 1 meV.", "If the real crystal has a gap, even HSE06 may leave it too narrow or closed, since the structure was relaxed without one, which can move the bonds that set it.", "The undoped values hang on the overlap, and the coefficient above all on the assumption that electrons and holes have the same relaxation time. At 900 K the two sets disagree even in its sign, so the bands alone don't settle it.", "The highest power factor is sought among the dopings of 10¹⁷ to 10²¹ per cm³ that give the coefficient the carriers' own sign, and leave the Fermi level within 0.5 eV of the overlap. At 300, 600 and 900 K it is still rising at one of those limits. At 300, 600 and 900 K its coefficient is under 100 μV/K in size, so the carriers' own conduction of heat would leave a poor thermoelectric."]}, "run_times": {"this_property": ["VASP, r²SCAN single point, 2 runs (2 atoms): 18 s (4×4×4 k-mesh, light settings) and 53 s (12×12×12 k-mesh) on 4 vCPUs (AMD EPYC).", "VASP, r²SCAN single point with band energies (2 atoms, 9×9×9 k-mesh, bands at 72 k-points): 1.9 min on 4 vCPUs (Intel Xeon).", "VASP, r²SCAN+SOC single point with band energies, 4 runs (2 atoms, 9×9×9 k-mesh): from 10 min (bands at 29 k-points) to 35 min (bands at 245 k-points) on 4 vCPUs, summing to 88 min.", "BoltzTraP2, band interpolation and Boltzmann transport (2 atoms, 8 bands, 598 irreducible k-points): 27 s on 4 vCPUs (AMD EPYC).", "BoltzTraP2, band interpolation and search for valleys (2 atoms, 8 bands, 598 irreducible k-points): 24 s on 4 vCPUs (AMD EPYC).", "Together these used 6.1 vCPU-hours."]}}